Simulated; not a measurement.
{"formula": "LiCoP2O7", "space_group": "P2_1", "property": "effective masses", "method": {"name": "r²SCAN+U without spin–orbit coupling or phonons, as the bare bands' conductivity masses, averaged over each edge's carriers at 300 K", "program": "The DFT code and BoltzTraP2 26.3.1"}, "notes": ["A carrier's mass is the harmonic mean over directions.", "The distance to the next band is the least at one k-point, among the states within 0.1 eV of the edge.", "The moments are held in their order, which a real crystal may have lost at 300 K. Another order, even of nearly the same energy, can halve or double a heavy mass.", "Values are capped at 50 mₑ. A heavier mass is only rough, and the interpolation's noise can make it far too light.", "These masses can depend strongly on the U, and with the same U two codes differed by a quarter in one of our tests. Real carriers in such a crystal may hop as small polarons, which are left out.", "Coordinates of k are in the reciprocal axes of the conventional cell.", "The remaining notes are on the crystal's structure and ground state.", "In our tests on oxides, the gap in r²SCAN with a U missed measured ones by 0.5 eV on average, and was about as often too wide as too narrow.", "r²SCAN+U can choose the wrong magnetic order, or give one to a crystal that really has none."], "caution": "Some of these results are doubtful; see the notes after them.", "structure": {"cell": {"a": 4.814, "b": 8.01, "c": 6.943, "beta": 108.35}, "sites": [["Li", "2a", 0.1655, 0, 0.1695], ["Co", "2a", 0.2145, 0.6367, 0.23], ["P", "2a", 0.212, 0.9254, 0.585], ["P", "2a", 0.4053, 0.3175, 0.0221], ["O", "2a", 0.0569, 0.4663, 0.3528], ["O", "2a", 0.1266, 0.8359, 0.3826], ["O", "2a", 0.1922, 0.1728, 0.9812], ["O", "2a", 0.2523, 0.4855, 0.0068], ["O", "2a", 0.3873, 0.8163, 0.1045], ["O", "2a", 0.3997, 0.7912, 0.7456], ["O", "2a", 0.3941, 0.0795, 0.5838]], "relaxed_in": "r²SCAN+U (U = 2.3 eV on Co)", "starting_structure": "a calculated one from the Alexandria database"}, "values": {"electron_mass_mₑ": 6.6, "electron_masses_by_direction_mₑ": {"along a": 2.2, "along b": "over 50", "normal to the ab plane": "over 50"}, "electron_density_of_states_mass_mₑ": 10, "effective_density_of_conduction_states_at_300_K_per_cm3": 8.3e+20, "conduction_bottom_at": "zone-boundary point k = (0, 0, 0.5)", "distance_to_the_next_conduction_band_of_its_spin_eV": 0.2, "hole_mass_mₑ": 7.6, "hole_masses_by_direction_mₑ": {"along a": 2.8, "along b": "over 50", "normal to the ab plane": "over 50"}, "hole_density_of_states_mass_mₑ": 12, "effective_density_of_valence_states_at_300_K_per_cm3": 1e+21, "valence_top_at": "near k = (0.02, 0.46, 0.27)", "distance_to_the_next_valence_band_of_its_spin_eV": 0.05}, "ground_state": {"method": "r²SCAN+U", "program": "dft", "energy_above_hull_meV_per_atom": 6, "magnetic_order": "antiferromagnetic", "kind_of_order_is_decided_in_this_method": false}, "notes_on_the_results": {"notes": ["Electrons, whose edge lies at the zone-boundary point k = (0, 0, 0.5): 2.23 mₑ along a, 210 along b and 320 normal to the ab plane, with a harmonic mean of 6.58. Their density-of-states mass, with all bands and valleys, is 10.3 mₑ. At the edge's own wavevector, the next band of its spin lies 0.30 eV higher. Among the states within 0.1 eV of the edge, that vertical distance falls to about 0.20 eV.", "The valence band comes within 0.02 eV of its top at the zone-boundary point k = (0, 0, 0.5) too.", "Holes, whose edge lies at a point near k = (0.02, 0.46, 0.27): 2.81 mₑ along a, 51 along b and 55 normal to the ab plane, with a harmonic mean of 7.61. Their band comes within 0.02 eV of that edge at the zone-boundary point k = (0, 0, 0.5), where the gap counts as direct. Their density-of-states mass, with all bands and valleys, is 11.9 mₑ. At the edge's own wavevector, the next band of its spin lies 0.13 eV lower. Among the states within 0.1 eV of the edge, that vertical distance falls to about 0.05 eV.", "The gap of these bands, 1.60 eV, is well under HSE06's, 2.90, but HSE06 can overstate the gaps of such compounds, so either may be the nearer."], "on_the_method": {"known_error": "We have no test on magnets or on bands as narrow as its electrons' and holes', whose masses depend strongly on the functional and the U, and whose real carriers often hop as small polarons."}}, "run_times": {"this_property": ["r²SCAN+U single point with band energies, 6 runs (22 atoms, 144 k-points, spin-polarised): from 26 s (bands at 34 k-points) to 2.3 min (bands at 294 k-points) on 16 vCPUs, summing to 8.3 min.", "BoltzTraP2, band interpolation and Boltzmann transport (22 atoms, 12 bands, 410 irreducible k-points): 9 s on 4 vCPUs (AMD EPYC).", "Together these used 2.2 vCPU-hours."]}}